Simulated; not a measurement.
{"material": "amorphous SiO₂/largely crystalline HfO₂ with an oxide layer of 50% Na and 50% Nb", "family": "dipole layers between amorphous silica and largely crystalline hafnia", "design": {"dopant": "Na", "codopant": "Nb", "share": 50}, "added_cations_1e14_per_cm2": {"Na": 3.63, "Nb": 3.63}, "method": "Learned potentials made this structure. NEP89 quenched the two films, and PET-MAD relaxed them, and then, with every mass set to 25 u, melted the middle of the stack at 5000 K, held it at 3200 K for 4.5 ps, cooled it to 1400 K in 9 ps and then to 100 K, and relaxed it. r²SCAN at 500 eV (PAW, Γ point, dipole correction) then relaxed it for up to 12 steps, towards 0.12 eV/Å. Atoms tagged 0 stayed where the potentials put them, and those tagged 2 moved as one body. The undoped stacks' and crystalline oxides' values were calculated beforehand in the DFT code, with the same PAW files. A threshold shift is the vacuum step of a blank, which is the same stack with a layer of HfO₂, less this stack's.", "check_against_measurements": "This method missed its check: for six elements, differences between mean shifts were 0.32 V off, where 0.25 was allowed and predicting no change gives 0.44. That supports a large change's direction, and not its size. The other quantities are unchecked. No measured shift was compared for Na. No measured shift was compared for Nb.", "limits": "There is no silicon channel, gate metal or fixed charge, and the layer was put at the interface by hand. The potentials have no explicit long-range electrostatics. PET-MAD's energies favour large dipoles more than r²SCAN's do, so it probably exaggerates differences between layers. The slab's free faces can set its gap. The melt's height is fixed by an assumed volume for each oxide, which the added thickness mostly repeats.", "note": "This is one small glass. Its step scatters from glass to glass by 0.6 to 1.2 V, depending on the layer, so only the mean of many is a prediction. A state's shares are as the DFT code divides it among the atoms, and another division would give other shares.", "zero_of_the_shifts": "The blank only adds HfO₂ to HfO₂, which should shift nothing, yet its vacuum step lies 0.26 ± 0.05 V from that of the stack with no layer, for an unknown cause. So the zero of these shifts is unsure by about that much, and those from the blank were mostly more negative than the measured ones.", "threshold_shift_of_all_cells_V": {"mean": -1.181, "standard_error": 0.086, "cells": 126, "mean_from_the_stack_with_no_layer": -0.92}, "r2SCAN": {"vacuum_step_hafnia_less_silica_eV": 0.176, "slab_gap_eV": 3.31, "highest_filled_state_shares": {"Si": 0.0, "O": 0.95, "Hf": 0.05, "Nb": 0.0, "Na": 0.0}, "lowest_empty_state_shares": {"Si": 0.02, "O": 0.31, "Hf": 0.02, "Nb": 0.65, "Na": 0.0}, "threshold_shift_V": -1.337, "largest_force_left_eV_per_angstrom": 0.109, "dopants": {"Na": {"effective_coordination_number": 4.02, "oxygen_bond_angstrom": 2.374, "share_of_its_oxygens_on_Si": 0.27, "share_of_its_oxygens_on_Hf": 0.67}, "Nb": {"effective_coordination_number": 4.74, "oxygen_bond_angstrom": 1.923, "share_of_its_oxygens_on_Si": 0.11, "share_of_its_oxygens_on_Hf": 0.84}}, "Si_O_Si_bridges": 46, "oxygens_on_one_Si": 4, "O_O_bonds": 0}, "structure_from_the_learned_potentials": {"cell_angstrom": [10.5, 10.5, 29.0], "elements": "Si Si O O Si O Si O Si Si O O O O O O Si O O Si O O Si O O O O O Si O O O O Si O O Si Si O O Si O Si Si O O Si Si O O O O O O Si O O O O O O O Si O O Si O Si Si O O Si O O O O O O Hf O Hf O O O Hf O O O O O O O Hf O O Hf O O O Hf O Hf Hf Hf Hf O Hf O Hf Hf O Hf O O O O O Hf O O Hf Hf O O Hf Hf O O O O O O O O O Hf Hf O O O Hf O Hf Hf Nb O O O Na O Na O O Nb Na O O O Na Nb O O O Nb", "tags": "01010000111000011101111001001111111001100001110001010110001110011110111022211112211121111122122211112122122121122121211221212111121112221121111211111111111111111111", "positions_angstrom": [[4.026, 0.804, 5.976], [8.138, 3.736, 11.703], [7.85, 9.579, 5.13], [7.713, 6.608, 9.793], [6.425, 9.243, 5.887], [7.815, 1.216, 8.344], [9.622, 6.257, 5.805], [5.628, 2.714, 8.623], [4.804, 7.909, 10.605], [2.794, 2.516, 10.449], [1.312, 5.562, 11.45], [0.784, 2.546, 5.285], [5.471, 4.987, 5.336], [0.204, 5.222, 5.105], [9.85, 6.064, 7.424], [5.374, 7.666, 9.111], [6.852, 2.004, 9.428], [1.889, 9.948, 9.406], [6.724, 6.075, 7.397], [6.383, 6.416, 8.89], [10.461, 4.366, 9.538], [3.604, 3.862, 10.05], [0.528, 4.187, 11.05], [9.876, 7.841, 5.458], [8.093, 5.905, 5.296], [4.498, 9.449, 10.858], [2.8, 4.302, 5.224], [1.184, 4.244, 7.298], [7.454, 6.761, 11.386], [6.194, 0.958, 10.455], [1.509, 6.375, 8.979], [2.182, 2.0, 9.058], [9.857, 5.919, 18.721], [4.726, 4.023, 8.898], [5.648, 5.151, 9.559], [3.598, 0.368, 7.509], [8.024, 10.09, 8.253], [1.91, 6.748, 10.506], [5.919, 7.288, 11.665], [4.524, 2.376, 5.82], [1.084, 0.961, 5.588], [5.212, 10.276, 5.503], [9.383, 9.387, 5.7], [8.615, 9.495, 11.197], [7.587, 1.261, 17.731], [3.769, 1.472, 11.123], [1.238, 4.073, 5.686], [2.177, 0.593, 8.298], [4.113, 4.438, 7.477], [7.303, 1.028, 14.725], [6.049, 7.687, 5.489], [3.496, 6.943, 10.808], [2.629, 0.649, 5.107], [7.896, 9.453, 9.745], [8.223, 1.199, 13.458], [6.734, 9.429, 7.49], [9.28, 9.691, 7.305], [1.032, 0.646, 7.176], [7.669, 3.161, 10.256], [1.557, 2.989, 11.362], [1.222, 8.084, 11.075], [10.432, 10.447, 5.006], [4.257, 4.004, 5.919], [8.077, 0.022, 12.297], [6.016, 4.249, 15.749], [1.164, 9.696, 10.835], [10.083, 9.956, 10.756], [0.467, 5.274, 8.318], [4.972, 0.43, 11.4], [8.501, 7.947, 11.846], [1.667, 0.075, 12.061], [6.55, 6.152, 5.803], [5.432, 9.749, 23.182], [7.898, 8.33, 21.839], [2.882, 9.873, 23.295], [0.89, 3.425, 15.734], [2.898, 8.692, 17.501], [0.119, 1.125, 21.217], [2.603, 2.396, 16.056], [10.405, 9.9, 23.338], [9.734, 1.326, 22.985], [1.119, 0.742, 16.027], [0.246, 8.172, 21.333], [2.091, 6.651, 14.02], [9.501, 4.664, 22.852], [7.568, 10.202, 19.823], [1.112, 6.303, 16.417], [7.552, 4.231, 18.02], [7.466, 6.178, 19.869], [0.124, 4.692, 21.158], [2.993, 6.53, 23.222], [7.922, 4.478, 21.668], [3.796, 1.245, 19.521], [0.497, 2.989, 23.131], [8.367, 6.356, 23.313], [6.653, 9.934, 21.612], [7.583, 5.275, 12.073], [2.359, 9.984, 19.638], [5.198, 5.002, 21.097], [3.854, 8.329, 19.255], [5.462, 1.274, 21.376], [2.431, 8.088, 15.487], [4.137, 8.212, 22.733], [1.827, 2.985, 21.606], [6.728, 9.607, 18.002], [2.65, 8.239, 21.319], [1.538, 9.936, 21.688], [8.31, 6.294, 16.35], [4.189, 1.026, 22.986], [6.307, 2.768, 17.362], [5.626, 7.864, 18.321], [9.559, 8.005, 22.89], [0.307, 6.416, 23.194], [5.22, 8.341, 21.006], [2.727, 4.777, 21.378], [8.211, 8.231, 17.948], [5.714, 1.716, 23.993], [3.856, 4.627, 19.381], [9.864, 2.836, 18.717], [8.584, 2.936, 23.694], [6.863, 6.304, 21.795], [8.879, 4.326, 19.592], [7.972, 0.846, 22.264], [7.935, 2.577, 20.427], [4.256, 4.913, 22.887], [7.01, 6.372, 17.977], [6.155, 9.611, 16.143], [4.954, 10.227, 18.956], [3.558, 9.588, 14.897], [3.413, 2.99, 23.056], [4.786, 1.878, 16.095], [5.083, 2.732, 18.905], [2.644, 2.989, 19.743], [5.485, 6.742, 23.169], [2.667, 1.121, 21.464], [1.62, 6.44, 21.624], [5.216, 0.275, 14.931], [0.975, 9.129, 14.231], [5.945, 4.269, 23.673], [5.178, 5.377, 17.992], [8.92, 1.224, 19.465], [0.588, 8.746, 16.707], [9.828, 7.14, 17.249], [6.774, 2.783, 22.754], [1.154, 0.432, 13.954], [7.743, 2.679, 12.842], [2.603, 1.602, 14.165], [10.412, 10.495, 18.623], [7.966, 4.896, 14.686], [10.099, 5.404, 14.103], [0.091, 7.362, 13.038], [4.145, 6.802, 15.664], [3.2, 4.056, 17.352], [4.375, 5.052, 16.145], [3.878, 5.835, 12.98], [9.859, 1.207, 13.779], [3.182, 4.275, 14.807], [3.01, 6.466, 19.5], [9.708, 2.07, 16.465], [1.438, 10.149, 17.714], [5.348, 0.349, 12.918], [9.723, 3.878, 11.881], [2.751, 1.21, 17.771], [1.154, 5.165, 14.949]]}, "structure_after_r2SCAN": {"cell_angstrom": [10.5, 10.5, 29.0], "elements": "Si Si O O Si O Si O Si Si O O O O O O Si O O Si O O Si O O O O O Si O O O O Si O O Si Si O O Si O Si Si O O Si Si O O O O O O Si O O O O O O O Si O O Si O Si Si O O Si O O O O O O Hf O Hf O O O Hf O O O O O O O Hf O O Hf O O O Hf O Hf Hf Hf Hf O Hf O Hf Hf O Hf O O O O O Hf O O Hf Hf O O Hf Hf O O O O O O O O O Hf Hf O O O Hf O Hf Hf Nb O O O Na O Na O O Nb Na O O O Na Nb O O O Nb", "tags": "01010000111000011101111001001111111001100001110001010110001110011110111022211112211121111122122211112122122121122121211221212111121112221121111211111111111111111111", "positions_angstrom": [[4.026, 0.804, 5.976], [8.132, 3.697, 11.728], [7.85, 9.579, 5.13], [7.726, 6.582, 9.794], [6.425, 9.243, 5.887], [7.815, 1.216, 8.344], [9.622, 6.257, 5.805], [5.628, 2.714, 8.623], [4.81, 7.882, 10.624], [2.796, 2.504, 10.447], [1.297, 5.553, 11.453], [0.784, 2.546, 5.285], [5.471, 4.987, 5.336], [0.204, 5.222, 5.105], [9.85, 6.064, 7.424], [5.383, 7.661, 9.124], [6.834, 1.98, 9.442], [1.889, 9.966, 9.421], [6.724, 6.075, 7.397], [6.39, 6.411, 8.897], [10.451, 4.368, 9.534], [3.614, 3.849, 10.061], [0.517, 4.176, 11.047], [9.876, 7.841, 5.458], [8.093, 5.905, 5.296], [4.476, 9.416, 10.884], [2.8, 4.302, 5.224], [1.184, 4.244, 7.298], [7.472, 6.736, 11.392], [6.158, 0.922, 10.445], [1.513, 6.365, 8.983], [2.2, 2.011, 9.036], [9.792, 5.807, 18.836], [4.727, 4.018, 8.904], [5.65, 5.147, 9.554], [3.598, 0.368, 7.509], [8.024, 10.09, 8.253], [1.919, 6.734, 10.516], [5.942, 7.275, 11.665], [4.524, 2.376, 5.82], [1.084, 0.961, 5.588], [5.212, 10.276, 5.503], [9.383, 9.387, 5.7], [8.623, 9.475, 11.19], [7.523, 1.143, 17.849], [3.749, 1.447, 11.129], [1.238, 4.073, 5.686], [2.177, 0.593, 8.298], [4.113, 4.438, 7.477], [7.298, 0.956, 14.737], [6.049, 7.687, 5.489], [3.509, 6.9, 10.811], [2.629, 0.649, 5.107], [7.899, 9.438, 9.736], [8.221, 1.148, 13.474], [6.734, 9.429, 7.49], [9.28, 9.691, 7.305], [1.032, 0.646, 7.176], [7.652, 3.121, 10.285], [1.548, 2.978, 11.342], [1.249, 8.076, 11.087], [10.432, 10.447, 5.006], [4.257, 4.004, 5.919], [8.072, 0.005, 12.28], [5.999, 4.163, 15.849], [1.169, 9.69, 10.86], [10.085, 9.929, 10.73], [0.467, 5.274, 8.318], [4.95, 0.4, 11.423], [8.524, 7.923, 11.838], [1.639, 0.053, 12.104], [6.55, 6.152, 5.803], [5.359, 9.608, 23.295], [7.825, 8.188, 21.952], [2.81, 9.731, 23.408], [0.868, 3.314, 15.815], [2.849, 8.578, 17.596], [0.04, 0.98, 21.326], [2.586, 2.283, 16.165], [10.333, 9.759, 23.451], [9.661, 1.185, 23.098], [1.1, 0.638, 16.093], [0.167, 8.023, 21.448], [2.086, 6.56, 14.12], [9.428, 4.522, 22.965], [7.508, 10.062, 19.931], [1.061, 6.192, 16.522], [7.511, 4.113, 18.126], [7.397, 6.047, 19.982], [0.045, 4.544, 21.267], [2.921, 6.389, 23.336], [7.849, 4.337, 21.781], [3.743, 1.111, 19.644], [0.425, 2.848, 23.245], [8.294, 6.214, 23.426], [6.581, 9.793, 21.725], [7.584, 5.244, 12.065], [2.3, 9.844, 19.737], [5.132, 4.841, 21.21], [3.806, 8.196, 19.354], [5.389, 1.132, 21.489], [2.437, 8.012, 15.564], [4.064, 8.071, 22.846], [1.754, 2.844, 21.719], [6.67, 9.484, 18.102], [2.577, 8.098, 21.432], [1.466, 9.794, 21.802], [8.311, 6.17, 16.459], [4.116, 0.885, 23.099], [6.267, 2.658, 17.493], [5.566, 7.736, 18.399], [9.486, 7.864, 23.003], [0.234, 6.274, 23.307], [5.148, 8.199, 21.116], [2.655, 4.636, 21.491], [8.151, 8.104, 18.058], [5.642, 1.575, 24.107], [3.793, 4.486, 19.488], [9.801, 2.704, 18.832], [8.512, 2.794, 23.807], [6.79, 6.163, 21.908], [8.834, 4.196, 19.714], [7.9, 0.704, 22.377], [7.87, 2.445, 20.531], [4.184, 4.772, 23.0], [6.98, 6.252, 18.086], [6.158, 9.564, 16.22], [4.898, 10.093, 19.073], [3.606, 9.465, 14.979], [3.34, 2.849, 23.17], [4.768, 1.776, 16.175], [5.027, 2.596, 19.016], [2.593, 2.847, 19.861], [5.413, 6.601, 23.283], [2.594, 0.98, 21.578], [1.548, 6.298, 21.738], [5.232, 0.205, 14.985], [1.01, 9.064, 14.27], [5.872, 4.127, 23.787], [5.138, 5.229, 18.106], [8.861, 1.089, 19.598], [0.55, 8.654, 16.757], [9.791, 7.042, 17.373], [6.702, 2.642, 22.867], [1.136, 0.37, 14.034], [7.752, 2.644, 12.876], [2.607, 1.502, 14.254], [10.365, 10.376, 18.71], [7.979, 4.797, 14.792], [10.123, 5.284, 14.141], [0.117, 7.286, 13.11], [4.13, 6.686, 15.774], [3.144, 3.935, 17.452], [4.353, 4.94, 16.26], [3.841, 5.704, 13.086], [9.847, 1.143, 13.804], [3.153, 4.179, 14.91], [2.969, 6.33, 19.599], [9.672, 1.962, 16.591], [1.396, 10.032, 17.807], [5.318, 0.321, 12.942], [9.717, 3.841, 11.869], [2.722, 1.075, 17.867], [1.144, 5.065, 15.057]]}, "run_times": ["melt and quench of 2 cells with the learned potential PET-MAD, 64 runs (164 atoms): 2,143 to 8,063 s each on 4 vCPUs (AMD EPYC, Intel Xeon).", "r²SCAN relaxation, 127 runs (164 atoms): 98 to 1,112 s each on 16 vCPUs (AMD EPYC, Intel Xeon).", "HSE06 single point, 3 runs (164 atoms): 463 to 929 s each on 16 vCPUs (AMD EPYC, Intel Xeon)."]}